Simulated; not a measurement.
{"formula": "PbYAgF6", "space_group": "P-31c", "property": "relaxed structure and formation energy", "method": {"name": "r²SCAN", "program": "dft", "known_error": "On oxides and halides in our tests, it missed measured formation enthalpies by 0.07 eV per atom and volumes by 1% on average. Its competing phases and elements may have used any of our builds. Put on one zero, their energies agreed within 0.13 meV per atom in nine of ten, but about one magnetic run in fifty ended in another state."}, "notes": ["A learned potential took the relaxation's first steps, and DFT finished it. No distortion of lower symmetry was looked for, except any that an order of spins or orbitals brings, so the crystal may be unstable against one.", "The values with spin–orbit coupling rest on a further run, with no atom moved. All the others leave it out. In our tests on four compounds of Pb, formation energies lay 0.12 eV per atom below measured enthalpies on average without the coupling, and 0.03 below with it.", "The hull is built from a list of measured and predicted phases of these elements, in the same method. Most of those were relaxed by a learned potential and then loosely by DFT, which in a few left the potential's cell as it was.", "In our tests the cohesive energies of 22 transition metals missed by 0.4 eV per atom on average, and a compound carries its elements' errors in proportion.", "Without spin–orbit coupling, which lowers free atoms of Tl, Pb, Bi and Po, the cohesive energy is too high.", "Our list of phases has no other structure of this formula, so none was compared.", "r²SCAN puts Cu's and Ag's filled d levels too high, so such a compound's gap is typically 1 to 2 eV too narrow, and can close.", "With spin–orbit coupling a gap in r²SCAN is usually too narrow, so it needn't be nearer the real one than the gap without."], "structure": {"cell": {"a": 6.024, "c": 10.226}, "sites": [["Ag", "2c", "1/3", "2/3", 0.25], ["Pb", "2b", 0, 0, 0], ["Y", "2d", "2/3", "1/3", 0.25], ["F", "12i", 0.0358, 0.3578, 0.6334]], "relaxed_in": "r²SCAN", "before_relaxation": {"source": "a calculated one from the Alexandria database", "space_group": "P-31c", "cell": {"a": 6.085, "c": 10.461}, "sites": [["Ag", "2c", "1/3", "2/3", 0.25], ["Pb", "2b", 0, 0, 0], ["Y", "2d", "2/3", "1/3", 0.25], ["F", "12i", 0.0385, 0.357, 0.6337]]}}, "values": {"formation_energy_eV_per_atom": -3.0, "energy_above_hull_meV_per_atom": 123, "cohesive_energy_eV_per_atom": 4.68, "band_gap_eV": 3.76, "gap_is_direct": false, "least_direct_gap_eV": 3.89, "density_g_per_cm3": 5.35, "volume_Å3_per_atom": 17.85, "magnetic_order": "none", "formation_energy_with_spin_orbit_eV_per_atom": -2.955, "band_gap_with_spin_orbit_eV": 3.5, "least_direct_gap_with_spin_orbit_eV": 3.61, "dimensions_of_bonding": 3, "is_polar": false, "nearest_neighbours_Å": {"Y–F": 2.18, "Ag–F": 2.46, "Pb–F": 2.47}, "neighbours": {"Ag": "6 F at 2.46 Å [AgF₆ octahedron, angles 77 to 99°]", "Pb": "6 F at 2.47 Å [PbF₆ octahedron]", "Y": "6 F at 2.18 Å [YF₆ octahedron, angles 85 to 93°]", "F": "1 Y at 2.18 Å, 1 Ag at 2.46 Å and 1 Pb at 2.47 Å"}, "shortest_distances_of_other_pairs_Å": {"Ag–Y": 3.48}, "lowest_mixture_of_other_formulas": [{"formula": "Pb4Y3F17", "space_group": "P1", "share_of_atoms": 0.667, "formation_energy_eV_per_atom": -3.548, "structure_is_from": "the Materials Project"}, {"formula": "AgF", "space_group": "P6_3/mmc", "share_of_atoms": 0.167, "formation_energy_eV_per_atom": -1.159, "structure_is_from": "our own calculations"}, {"formula": "YAgF4", "space_group": "Pnma", "share_of_atoms": 0.167, "formation_energy_eV_per_atom": -3.386, "structure_is_by_analogy": true}], "energy_above_that_mixture_meV_per_atom": 123}, "notes_on_the_results": {"notes": ["Through its 6 F, Ag shares edges with 3 Y, and corners with 6 Pb. Through its 6 F, Pb shares corners with 6 Ag and 6 Y. Through its 6 F, Y shares edges with 3 Ag, and corners with 6 Pb.", "The formation energy is relative to fcc Ag, fcc Pb, hcp Y (ferromagnetic in r²SCAN, unlike the real metal; the moments lower that metal by about 40 meV per Y atom) and F₂ molecules.", "The AgF in the mixture lies 20 meV per atom below a measured form, which is in space group Fm-3m (COD 9008598).", "No moments survive from a start with parallel spins.", "The band gap is indirect, from a point near k = (0.67, −0.33, 0.41) to Γ. The least direct gap lies at Γ. Here k is in the reciprocal axes of the conventional cell."]}, "run_times": {"relaxation_and_ground_state": ["The learned potential PET-MAD, first guess at the structure, which DFT may not use (18 atoms): 17 s on 4 vCPUs (AMD EPYC).", "r²SCAN single point, 3 runs (18 atoms): from 12 s (32 k-points) to 14 s (144 k-points) on 4 vCPUs (Intel Xeon), summing to 39 s.", "r²SCAN relaxation (18 atoms, 48 k-points, 7 steps): 14 s on 16 vCPUs (Intel Xeon).", "r²SCAN single point with band energies (18 atoms, 48 k-points, bands at 39 k-points): 11 s on 16 vCPUs (Intel Xeon).", "r²SCAN single point with band energies, 2 runs (18 atoms, 48 k-points): 12 s (bands at 12 k-points) and 13 s (bands at 15 k-points) on 4 vCPUs (Intel Xeon).", "r²SCAN+SOC single point with band energies, 2 runs (18 atoms, 32 k-points): 11 s (bands at 9 k-points) and 18 s (with a search for the band edges over many further k-points) on 16 vCPUs (Intel Xeon).", "Together these used 20 vCPU-minutes."]}}